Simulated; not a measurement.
{"formula": "CaAg(SeO3)2", "space_group": "C2/c", "property": "magnetic ground state among collinear orders", "method": {"name": "r²SCAN", "program": "dft", "known_error": "On insulators without a U in our tests, it told rightly whether a magnet has a net moment or is an antiferromagnet in 124 of 135, missed measured ordered moments by 0.4 μB on average, and gave an order to 9 of 22 that really have none. Its competing phases and elements may have used any of our builds. Put on one zero, their energies agreed within 0.13 meV per atom in nine of ten, but about one magnetic run in fifty ended in another state."}, "notes": ["The moments are spins alone, and a site's is that within a sphere whose radius is about 0.4 of its atom's shortest bond.", "A label such as O1 counts that element's sites, in the structure's order."], "caution": "Some of these results are doubtful; see the notes after them.", "values": {"magnetic_order": "antiferromagnetic", "kind_of_order_is_decided_in_this_method": true, "net_moment_μB_per_formula_unit": 0.0, "site_moments_μB": {"Ag": [0.44, -0.44], "O1": [0.1, -0.1], "O2": [0.11, -0.11]}, "list_of_orders": [{"order": "spins opposed in half of the Ag–Ag pairs at 4.69 Å and half at 7.41 Å", "energy_meV_per_magnetic_atom": -11.4}, {"order": "the ground state's order (spins opposed in half of the Ag–Ag pairs at 4.69 Å and all at 7.41 Å)", "energy_meV_per_magnetic_atom": -11.4}, {"order": "spins opposed in half of the Ag–Ag pairs at 4.69 Å and none at 7.41 Å", "energy_meV_per_magnetic_atom": -11.3}, {"order": "spins opposed in all of the Ag–Ag pairs at 4.69 Å and all at 7.41 Å", "energy_meV_per_magnetic_atom": -0.3}, {"order": "parallel spins", "energy_meV_per_magnetic_atom": 0}]}, "structure": {"cell": {"a": 7.729, "b": 5.315, "c": 14.803, "beta": 91.59}, "sites": [["Ag", "4a", 0, 0, 0], ["Ca", "4e", 0, 0.0668, 0.25], ["Se", "8f", 0.1369, 0.4994, 0.1076], ["O", "8f", 0.0324, 0.2179, 0.621], ["O", "8f", 0.038, 0.2958, 0.4035], ["O", "8f", 0.202, 0.4295, 0.2128]], "relaxed_in": "r²SCAN", "starting_structure": "a calculated one from the Open Quantum Materials Database"}, "ground_state": {"method": "r²SCAN", "program": "dft", "energy_above_hull_meV_per_atom": 64}, "notes_on_the_results": {"notes": ["By their coarse meshes of k-points, the list's energies can be several meV off.", "Spins are opposed in half of the Ag–Ag pairs at 4.69 Å and in all at 5.32 Å.", "No state is clearly lower than this one, of those found from 11 collinear starts. The list's distances and energies, per Ag, are from rougher runs with fewer k-points, on the structure relaxed from parallel spins. With the two compared states relaxed and with the full k-points, this state lies 12.5 meV per Ag below parallel spins. The list leaves out further states, from −0.3 up.", "Without a U, the gap in r²SCAN of a compound with moments on an open d shell can be several times too narrow."]}}